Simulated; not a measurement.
{"film": "amorphous InGaZnO₄", "defect": "one added O", "series": "Added O atoms in amorphous InGaZnO₄, from site to site", "method": "Plane-wave PAW DFT in our DFT code, at the one k-point (¼, ¼, ¼) and at the film's own fixed lattice. r²SCAN found the structures, with the middle of a smooth cutoff at 330 eV in the searches and then at 540 eV. HSE06, DD-PBE0 and HISS are single points at those structures, at 510 eV. DD-PBE0 has 1/ε∞ = 0.276 of exact exchange, by the film's calculated ε∞, and HISS is a double range-separated hybrid. An even number of electrons was relaxed without spin, and then tested for a lower magnetic state in r²SCAN, but in the hybrids only at a peroxide's saddles with a narrow gap. \"HSE06, relaxed\" is no single point, but has each structure converged again in HSE06. At each charge DFT relaxed starting structures about the site. Where a first round of those gave a form of the wanted sort, with an even number of electrons, a learned potential proposed more. The lowest form of that sort was taken, which needn't be the lowest in the cell. Where hops were searched, it then settled, step by step, into any lower minimum that it reaches with its charge kept, either over less than 0.2 eV or, if that minimum is no hop away, by a way no higher than its lowest hop. The film wasn't annealed about it. At −2 the added O is an oxide ion like the rest, and is taken to be the one that is left over when all O are matched to the perfect film's sites by the least movement. At 0 two O are bonded, as a peroxide. The first starts lay within about 3.5 Å of the chosen O, and were followed wherever they relaxed to. The charge −1, which has one hole within 4.2 Å of the added O, was searched from their forms. A single hole counts as trapped if two atoms have at least 0.45 of its spin in r²SCAN, by Hirshfeld's moments. r²SCAN tends to spread a hole, and to distort the film too little about it. It may find none where a hybrid would, and the hybrids' single points may bind one too weakly. That, or a missed form, would make the correlation energy U too low. So a hole was also relaxed in HSE06 directly, with the metals pushed back from one O near the defect, and the spin set there. It began from r²SCAN's lowest minimum, or from the form with no hole, and r²SCAN's starts may include its result. In \"HSE06, relaxed\", levels and comparisons between sites take the lower of the two forms, unless that hole went over 4.2 Å away. Where it's over 0.1 eV the lower, those comparisons leave out the other methods' values that involve this charge, as a film's means always do. They leave out those values in every method where HSE06's hole didn't stay at the defect, and r²SCAN's lies over 0.2 eV above one that spread or went elsewhere. A formation energy has the Fermi level at the same method's conduction edge, counts O from ½O₂ at rest, and has Kumagai and Oba's correction for a charge's images. A level (q/q′) is the Fermi level at which those charges' lowest forms tie. Unless they say otherwise, levels are counted from the same method's conduction edge in the perfect cell, with its atoms at rest, so a positive one is in the band. The valence edge is that cell's highest filled level, and a level under it means that the holes would rather be in the band. Two charges' forms may lie at different places, and what is calculated from both then includes the energy of that move. The edges are from a 2×2×2 mesh through Γ. Electrons that spread over more than a quarter of the atoms are the band's, and give no value. Atoms' charges and spins, lengths and harmonic wavenumbers are r²SCAN's, the last with all but the defect's own atoms held. A free energy adds the ideal gases, those atoms' modes and an O₂'s spin states, less the chosen O's three modes for each O of the film that those atoms include or replace, and no other change in the film's vibrations or edges. To see whether the glass itself had relaxed, each of r²SCAN's forms was undone and relaxed, which can miss a gain. A form one hop away wasn't, and may include one. It's the end of a hop that was recorded, and others may end lower. In, Ga and Zn count as bonded to O, F or N within 2.65, 2.35 and 2.5 Å, and to Cl within 0.35 more. Two anions are bonded within 2.1 Å, or 2.3 with Cl. A metal's count of O leaves out an added O₂. Its bond to O is broken or made if it passes that length by 0.15 Å on both sides. Coordinates are in Å from the middle of the defect's anions, or from the O that has most of a lone hole, as are a form's distances to the chosen site and to other forms. The film's change leaves out any atom that is added or taken out, with its bonds.", "film's_making": "The film is modelled by 8 cubic, periodic and stoichiometric cells of 168 atoms, with no surface and no hydrogen of their own. A learned potential cooled each from a melt, at 10 K/ps from 1,900 to 700 K, at no pressure. r²SCAN relaxed the cells to zero pressure, though a cube keeps a shear stress of about 1 GPa, and aged them: it put a vacancy (neutral, and +2) or a proton at each O, or a hydride beside each metal atom, relaxed, undid that and relaxed again, and kept any form that was over 0.04 eV lower with no O–O or metal–metal bond. A wider search can still find lower ones. A sputtered or ALD film isn't made so, and its structure may differ.", "known_errors": "At 30 sites of ten such defects in three compositions, r²SCAN's search was repeated with up to twice the starts and other random shakes. Of their 55 forms, 51 kept their energy within 0.05 eV. The other four differed by 0.3 to 0.5 eV (20 to 35% of r²SCAN's mean gap), two each way, so a search can miss a lower form. In cells four times as large, relaxed again in r²SCAN at the lower cutoff and with no new search, 55 formation energies moved by 0.13 eV, and 39 levels by 0.12 (root mean squares; both about 9% of that gap). Those of charged added O, of two holes and of two trapped electrons moved by up to 0.5. At the same structures, 16 r²SCAN levels differed in VASP by 0.04 eV, and 47 formation energies by 0.08 (root mean squares; 3 and 6% of that gap). From each method's conduction edge, 27 two-electron levels of added O, and of N, F or Cl in an O's place, lay on average 0.60 eV higher in r²SCAN than in the RPA with G₀W₀'s edge, and 0.42 higher in HSE06 (20 and 14% of G₀W₀'s gap). DD-PBE0's and HISS's differed from the RPA's by 2 and 4% of it (root mean squares).", "lab_check": "No energy or level of this defect in an amorphous film was compared with a measurement, so those and their trends with composition are unchecked. We found no sound measured energy of a peroxide of In, Ga or Zn. In crystals, the enthalpies of making Li₂O₂, SrO₂ and BaO₂ from their metals' oxides and O₂ were compared with measured ones, at 298 K and with r²SCAN's harmonic modes. HSE06's were too high by 0.29 eV for each added O (a root mean square; 49% of their size), which misses our bar of 0.2 eV, DD-PBE0's by 49%, HISS's by 41% and r²SCAN's by 27%. HSE06's changes between metals were off by 17% of the measured changes, within our bar of 50%. HSE06's gap of amorphous InGaZnO₄ is 21% under measured ones, and DD-PBE0's and HISS's are 8 to 9% over.", "cell": {"atoms": "In24 Ga24 Zn24 O96", "side_Å": 12.84, "film's_density_g/cm³": 5.84}, "site": "cell 5, site 96, an O that was chosen at random, apart from its cell's others", "cell's_gap_eV": {"r²SCAN": 1.36, "HSE06": 2.48, "DD-PBE0": 3.43, "HISS": 3.39, "HSE06, relaxed": 2.52}, "calculated_static_permittivity_in_the_correction": 13.1, "charges": [{"charge": "0", "starting_structures": "48", "it_is": "a peroxide ion", "bonds": ["O–O at 1.496 Å"], "its_anions": [{"atom": "O", "its_metals_(and_how_many_O_each_has)": "Ga at 1.86 Å (4 O), Ga at 2.25 Å (5 O)", "Bader_charge_e": -0.74}, {"atom": "O", "its_metals_(and_how_many_O_each_has)": "Zn at 1.92 Å (4 O)", "Bader_charge_e": -0.67}], "from_the_chosen_site_Å": 3.23, "film's_change": {"furthest_move": "Zn by 1.16 Å", "move_over_0.5_Å": "1 Zn and 2 O", "bonds_broken": "3 Zn–O", "bonds_made": "1 In–O, 1 Ga–O and 2 Zn–O"}, "atoms_within_3.5_Å_xyz": "O 0.74 0.02 -0.11; O -0.74 -0.02 0.11; Zn -1.13 -1.19 -1.36; Ga 1.48 0.79 1.41; In -0.69 2.63 0.20; Ga 1.92 -1.76 -0.81; O -0.78 2.22 -1.80; O 0.49 2.28 1.85; O 0.48 -2.25 -1.92; O 1.82 -2.44 0.93; Ga -2.30 -1.81 1.25; O 2.83 -0.35 -1.58; O -1.06 -1.78 2.58; O -3.26 -0.45 0.56; O 1.59 -0.07 2.97; O 2.99 1.49 0.65; O -1.90 -2.91 -0.24", "its_own_atoms'_wavenumbers_cm⁻¹": [860, 549, 455, 273, 234, 203], "highest_filled_Kohn–Sham_level,_where_it's_over_the_valence_edge_and_lies_at_the_defect,_from_the_conduction_edge_eV": {"r²SCAN": -1.11, "HSE06": -2.28, "DD-PBE0": -3.25, "HSE06, relaxed": -2.12}, "formation_energy_eV": {"r²SCAN": 0.84, "HSE06": 1.05, "DD-PBE0": 1.03, "HISS": 0.95, "HSE06, relaxed": 1.05}, "to_add_for_a_free_energy_eV": {"against": "0.2 bar of O₂"}}, {"charge": "−1", "starting_structures": "14, of which 4 spread the hole over many atoms", "its_anions": [{"atom": "O", "its_metals_(and_how_many_O_each_has)": "Ga at 1.93 Å (4 O), Zn at 1.96 Å (4 O), Zn at 2.02 Å (4 O)", "Bader_charge_e": -0.92, "spin": 0.61}], "atoms_with_at_least_0.1_of_the_hole's_spin": [{"atom": "O", "its_metals_(and_how_many_O_each_has)": "Ga at 1.93 Å (4 O), Zn at 1.96 Å (4 O), Zn at 2.02 Å (4 O)", "Bader_charge_e": -0.92, "spin": 0.61, "is_the_defect's_own_atom": true}, {"atom": "O", "its_metals_(and_how_many_O_each_has)": "In at 2.05 Å (5 O), In at 2.07 Å (5 O), In at 2.26 Å (6 O)", "Bader_charge_e": -1.15, "spin": 0.2, "from_the_first_Å": 2.36, "is_the_defect's_own_atom": false}], "from_the_chosen_site_Å": 4.55, "film's_change": {"furthest_move": "Zn by 1.03 Å", "move_over_0.5_Å": "1 Zn, 1 Ga, 1 O and 1 In", "bonds_broken": "1 In–O, 1 Ga–O and 3 Zn–O", "bonds_made": "3 In–O, 1 Ga–O and 1 Zn–O"}, "atoms_within_3.5_Å_xyz": "O 0.00 0.00 0.00; Ga 1.90 0.15 -0.26; Zn -1.12 -0.21 -1.59; Zn -0.84 -1.20 1.40; O -0.77 1.97 1.06; O 2.06 -1.23 -1.52; O 2.02 1.93 -0.72; O 0.55 -2.70 0.91; O 0.43 -0.73 2.82; O -2.42 -1.64 0.37; O -0.01 0.66 -2.95; O 2.72 -0.67 1.16; O -0.81 -1.97 -2.31; O -2.81 0.77 -1.24; In 0.64 -3.17 -1.17; In -2.44 2.44 -0.06; Ga 1.86 -2.03 2.10; In 0.72 3.39 0.12", "formation_energy_eV": {"r²SCAN": -0.41, "HSE06": -0.17, "DD-PBE0": -0.59, "HISS": -0.65, "HSE06, relaxed": -0.2}, "of_which_the_images'_correction_in_r²SCAN_eV": 0.09, "the_hole_as_it_relaxed_in_HSE06_directly,_with_that_method's_lengths_and_spins": {"its_anions": [{"atom": "O", "its_metals_(and_how_many_O_each_has)": "Ga at 1.95 Å (4 O), Zn at 1.99 Å (4 O), Zn at 2.05 Å (4 O)", "spin": 0.72}], "atoms_with_at_least_0.1_of_the_hole's_spin": [{"atom": "O", "its_metals_(and_how_many_O_each_has)": "Ga at 1.95 Å (4 O), Zn at 1.99 Å (4 O), Zn at 2.05 Å (4 O)", "spin": 0.72, "is_the_defect's_own_atom": true}, {"atom": "O", "its_metals_(and_how_many_O_each_has)": "In at 2.05 Å (5 O), In at 2.06 Å (5 O), In at 2.25 Å (6 O)", "spin": 0.16, "from_the_first_Å": 2.36, "is_the_defect's_own_atom": false}], "from_the_chosen_site_Å": 4.55, "from_the_other_charges'_forms_Å": {"0": 2.8, "−2": 0.2}, "film's_change": {"furthest_move": "Zn by 1.04 Å", "move_over_0.5_Å": "1 Zn, 1 Ga, 1 O and 1 In", "bonds_broken": "1 In–O, 1 Ga–O and 3 Zn–O", "bonds_made": "3 In–O, 1 Ga–O and 1 Zn–O"}, "formation_energy_eV": {"HSE06, relaxed": -0.2}}}, {"charge": "−2", "starting_structures": "39", "it_is": "an oxide ion", "its_anions": [{"atom": "O", "its_metals_(and_how_many_O_each_has)": "Ga at 1.81 Å (4 O), Zn at 1.90 Å (4 O), Zn at 1.96 Å (4 O)", "Bader_charge_e": -1.32}], "from_the_chosen_site_Å": 4.56, "film's_change": {"furthest_move": "O by 1.02 Å", "move_over_0.5_Å": "6 O, 1 Ga and 1 In", "bonds_broken": "3 In–O, 1 Ga–O and 4 Zn–O", "bonds_made": "4 In–O and 1 Ga–O"}, "atoms_within_3.5_Å_xyz": "O 0.00 0.00 0.00; Ga 1.79 -0.10 -0.29; Zn -1.07 -0.51 -1.49; Zn -1.06 -0.69 1.50; O -1.78 1.14 1.80; O 2.20 1.64 -0.81; O -0.01 0.37 -2.94; O 2.08 -1.51 -1.51; O 2.58 -0.91 1.19; O -2.38 -1.78 0.50; O 0.37 -0.80 2.95; O -2.79 0.52 -1.18; O -0.79 2.92 -1.05; In -2.39 2.13 0.14; O 0.58 -3.02 0.99; O -0.79 -2.25 -2.26; In 0.98 3.16 0.06; Ga 1.58 -2.11 2.21; Ga -0.18 2.14 -2.71", "its_own_atoms'_wavenumbers_cm⁻¹": [677, 516, 259], "highest_filled_Kohn–Sham_level,_where_it's_over_the_valence_edge_and_lies_at_the_defect,_from_the_conduction_edge_eV": {"r²SCAN": -1.0, "HSE06": -2.12, "DD-PBE0": -3.07, "HISS": -3.06, "HSE06, relaxed": -2.17}, "formation_energy_eV": {"r²SCAN": -1.38, "HSE06": -1.55, "DD-PBE0": -2.39, "HISS": -2.53, "HSE06, relaxed": -1.61}, "of_which_the_images'_correction_in_r²SCAN_eV": 0.44, "to_add_for_a_free_energy_eV": {"against": "0.2 bar of O₂"}}], "between_the_charges'_forms_in_r²SCAN_Å": {"0 and −1": 2.8, "0 and −2": 2.9, "−1 and −2": 0.2}, "levels_from_the_conduction_edge_eV": {"(0/−2)": {"r²SCAN": -1.11, "HSE06": -1.3, "DD-PBE0": -1.71, "HISS": -1.74, "HSE06, relaxed": -1.33}, "(0/−1)": {"r²SCAN": -1.25, "HSE06": -1.22, "DD-PBE0": -1.62, "HISS": -1.6, "HSE06, relaxed": -1.25}, "(−1/−2)": {"r²SCAN": -0.98, "HSE06": -1.39, "DD-PBE0": -1.8, "HISS": -1.88, "HSE06, relaxed": -1.41}}, "those_levels_over_the_valence_edge_eV": {"(0/−2)": {"r²SCAN": 0.25, "HSE06": 1.18, "DD-PBE0": 1.72, "HISS": 1.65, "HSE06, relaxed": 1.18}, "(0/−1)": {"r²SCAN": 0.11, "HSE06": 1.27, "DD-PBE0": 1.82, "HISS": 1.79, "HSE06, relaxed": 1.27}, "(−1/−2)": {"r²SCAN": 0.38, "HSE06": 1.1, "DD-PBE0": 1.63, "HISS": 1.51, "HSE06, relaxed": 1.1}}, "correlation_energy_U,_the_second_electron's_level_less_the_first's_eV": {"r²SCAN": 0.27, "HSE06": -0.17, "DD-PBE0": -0.19, "HISS": -0.28, "HSE06, relaxed": -0.16}, "stablest_of_these_charges_at_the_conduction_edge,_before_any_hop": {"r²SCAN": "−2", "HSE06": "−2", "DD-PBE0": "−2", "HISS": "−2", "HSE06, relaxed": "−2"}, "those_methods_agree_on_it": true, "notes": ["At charge −2, this is the form into which it settled while its hops were searched, 0.08 eV under the first search's lowest in r²SCAN.", "At charge 0, the film doesn't go back once the defect is undone, but in r²SCAN stays 0.07 eV over where it began.", "At charge −1, the film doesn't go back once the defect is undone, but in r²SCAN stays 0.17 eV over where it began."], "note_on_the_runs": "A run of rough relaxations has up to four, with the time of all and the steps of the longest.", "run_times": ["rough r²SCAN relaxations of a search, in our DFT code, 45 runs (168 to 169 atoms): 52 to 1,267 s each on 4 vCPUs (AMD EPYC, AMD EPYC 9755, Intel Xeon).", "relaxations with a learned potential, and not DFT, 2 runs (169 atoms): 6 to 7 s each on one shared H100.", "r²SCAN relaxation and single point, in our DFT code, 10 runs (168 to 169 atoms): 197 to 933 s each on 8 vCPUs (AMD EPYC, AMD EPYC 9755, Intel Xeon).", "single points in HSE06, DD-PBE0, HISS, with the search for lower states, in our DFT code, 5 runs (169 atoms): 38 to 114 s each on one H100.", "HSE06 relaxation and single point, in our DFT code, 7 runs (169 atoms): 22 to 51 s each on one H100.", "r²SCAN force constants by finite differences, in our DFT code, 4 runs (168 to 169 atoms): 192 to 631 s each on 8 vCPUs (AMD EPYC, AMD EPYC 9755, Intel Xeon).", "the molecule O₂ in each method, in our DFT code (2 atoms): 231 s on 8 vCPUs (AMD EPYC).", "r²SCAN relaxation and single point, in our DFT code (168 atoms): 12 s on one H200.", "single points in HSE06, DD-PBE0, HISS, with the search for lower states, in our DFT code (168 atoms): 46 s on one H200.", "HSE06 relaxation and single point, in our DFT code (168 atoms): 19 s on one H200.", "single points in r²SCAN, HSE06, DD-PBE0, HISS, with the search for lower states, in our DFT code (168 atoms): 130 s on one H100.", "single points in HSE06, with the search for lower states, in our DFT code (168 atoms): 35 s on one H200."]}